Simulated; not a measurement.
{"subject": "A step of wet etching: the Si–Si bond of SiHF₂–SiH₃, attacked in water by HF, with 3 further water molecules", "context": "The cluster is a free molecule that stands for one site of silicon, with no lattice to hold it. The etchant is met in dilute HF. Clusters and etchants are crossed systematically, so this needn't be a workable etch, and one step's rate isn't a film's etch rate.", "cluster_smiles": "F[SiH:1](F)[SiH3:2]", "etchant_smiles": "[FH:3]", "numbered_atoms": "1 is the centre, 2 leaves it, and 3 or an atom like it attacks. Protons on N, O, S and halogens are free to move, so the names are of the starting forms.", "total_charge": 0, "method": {"search": "A learned potential (OrbMol-v2), with a correction for the solvent that we fitted to DFT, searched at random for the complexes, intermediates and saddles, with protons passing directly or by way of the other molecules. It kept only paths on which the named etchant breaks the named bond, though a water may bind the centre too, and which leave the cluster's other bonds whole. So an attack by another of the molecules, on another bond or on a capping group may be faster. Most of that search ran on a quicker network that we taught to copy the potential, which then refined the lowest. All structures are closed shells, so no path by way of radicals, or of the solid's own electrons and holes, was searched.", "structures_and_vibrations": "B3LYP-D4 in PySCF, in a C-PCM continuum of water with SMD's radii (but at least 2 Å for metals), then converged the lowest candidates, followed each saddle downhill to both its ends by relaxations in short steps, and gave the vibrations, by differences of its forces. Its basis is def2-SVP on H to F, and def2-TZVP on heavier atoms without the main groups' f functions, with diffuse functions on N, chalcogens and halogens. Every structure, vibration and energy here is from DFT or beyond. ", "energies": "Final energies are single points by PySCF, in the def2-TZVPD basis with density fitting, in SMD's continuum of water at 25 °C, with SMD18's radii for Br and I and at least 2 Å for each metal. Elements past Kr have def2's scalar-relativistic core potentials, and there is no other relativity, no spin–orbit coupling and no counterpoise correction. The second continuum is C-PCM, with 1.2 times the van der Waals radii (1.32 Å for H, and at least 2.4 Å for metals) and no surface tensions. The values in a vacuum are on the same structures. There most ions with two or more negative charges don't bind their last electrons, which only the basis holds in. CCSD(T) is a composite estimate of its basis limit in a vacuum, with ωB97M-V's solvation energy added: Hartree–Fock in quadruple zeta, MP2's correlation extrapolated from triple and quadruple zeta (both by PySCF), and Psi4's DLPNO-CCSD(T) less its local MP2 in triple zeta, with its normal cut-offs, but for a tight one on pairs and looser ones on triples. The bases are jun-cc-pV(n+d)Z for H, B to F and Al to Cl, cc-pwCVnZ for the d block, and aug-cc-pwCVnZ less its highest diffuse shell for the heavier p block, with core potentials from Cu on. The d block's outer cores and the heavier p block's d shells are correlated, and other cores are frozen. On 14 small reactions of ours, the local approximation was 0.014 eV (0.6% of their mean size) from canonical CCSD(T) on average, and at most 0.04 eV (3%), and bound every complex a little too weakly.", "charges_and_bond_orders": "Charges, Wiberg's bond orders (both in intrinsic atomic orbitals) and frontier levels are ωB97M-V's in SMD. Atoms are numbered by their lines in that point's own structure, and angles are in degrees.", "free_energies": "A free energy adds to each method's energy the zero-point and thermal terms of a rigid rotor and harmonic oscillator, with Grimme's free-rotor entropy for soft modes, at 1 mol/L. Each state is the lowest arrangement that was found for it, with no symmetry number or entropy of conformers, so values are for one bond. Changes of conformer and of hydrogen bonds, the moves of protons away from an intermediate's centre or within the reactants' and products' complexes, and a metal's uptake of water are all taken to be fast.", "barriers_and_rates": "The barrier is the largest rise in free energy along the path, from the separate reactants, their complex, or any intermediate that is reached before that rise's top. B3LYP-D4, with estimated thermal terms, judges which minima off the path are so reached. But where such a minimum seemed deep enough to raise the barrier, and its way in lay within about 30 kJ/mol of that top, ωB97M-V at 25 °C settles it for all methods. Every method's barrier is along the path that is lowest by ωB97M-V, which needn't be its own lowest. Rates are Eyring's, with no tunnelling or recrossing. The continuum is that of pure water at 25 °C at every temperature, which is a rough stand-in for a hot or concentrated bath, and its own entropy is counted in the energy. Bringing molecules together costs a gas's entropy here, so a barrier from the separate reactants probably grows too fast with temperature, by roughly 15 kJ/mol in 100 K, and these rates give no reliable activation energy."}, "known_errors": "These calculations missed their check against measurements, in every method. On 31 measured rates of molecules in water, ωB97M-V's barriers are 13 kJ/mol (17%) off on average, which is over a hundredfold in rate. It orders 49 of 53 clearly different pairs of molecules' rates rightly, but its differences are about as far off as the measured ones are large. Against 19 etch rates of Si, Ge and their compounds, each taken as one site's barrier, it's 27 kJ/mol (30%) off, and orders only 16 of 21 clear pairs rightly, so it doesn't predict selectivities. Its 22 activation energies are 30 kJ/mol (51%) too low on average. No molecule tested an oxidation, fluoride's attack on Si, or any bond of Si or Ge but Si–O, and nothing tested HfO₂, ZrO₂, a low-k film or any III–V compound but AlN. For Si–Si and Si–H bonds, ωB97M-V's barriers are 4 kJ/mol (5%) off on average against five etch rates of silicon, in baths with no oxidant. In our own tests, three new searches in place of the one, with an earlier and less thorough way of following them up, moved 102 barriers by 4 kJ/mol (6%) on average, 13 of them by over 10, and by at most 26. Converging and vibrating the structures again in a triple-zeta basis on every atom moved 21 smaller cases' barriers by 1.2 kJ/mol (1.4%) on average, and by at most 4. The forces leave out the grid's response. Adding it, on a finer grid, moved 34 structures' free energies by 0.3 kJ/mol on average (0.4% of a typical barrier), and by at most 3.", "separate_reactants": {"about": "The zero of every level is the cluster alone at 1 mol/L, and the etchant together with its waters at 1 mol/L, each in the continuum.", "cluster": {"centre": "Si2", "centre's_charge": 1.35, "centre's_neighbours": [{"atoms": "Si2–Si4", "group": "SiH₃, which leaves", "length_ang": 2.346, "bond_order": 0.95, "charge": 0.35}, {"atoms": "Si2–F1", "group": "F", "length_ang": 1.621, "bond_order": 0.63, "charge": -0.59, "hydrogen_bonds_accepted": 0, "angle_from_the_leaving_atom": 110}, {"atoms": "Si2–F3", "group": "F", "length_ang": 1.621, "bond_order": 0.63, "charge": -0.59, "hydrogen_bonds_accepted": 0, "angle_from_the_leaving_atom": 109}, {"atoms": "Si2–H5", "group": "H", "length_ang": 1.476, "bond_order": 0.89, "charge": -0.18, "angle_from_the_leaving_atom": 119}], "highest_filled_eV": -10.514, "lowest_empty_eV": 1.002}, "etchant_with_its_waters": {"molecules": "HF + 3 H₂O", "highest_filled_eV": -11.694}}, "mechanism": "associative: the centre takes a new group, and the bond breaks afterwards", "lowest_path_found": [{"point": "the reactants' complex", "molecules": "Si₂H₄F₂ + HF + 3 H₂O", "free_energy_at_25_C_kJ_per_mol": {"ωB97M-V": 20.3, "PBE0-D3(BJ)": 26.1, "r²SCAN-D4": 22.3, "LC-ωPBE-D3(BJ)": 22.8, "CCSD(T)": 25.9, "ωB97M-V in C-PCM": 21.3}, "energy_without_thermal_terms_by_ωB97M-V_kJ_per_mol": -26.2, "centre": "Si2", "centre's_charge": 1.32, "centre's_neighbours": [{"atoms": "Si2–Si4", "group": "SiH₃, which leaves", "length_ang": 2.339, "bond_order": 0.95, "charge": 0.35}, {"atoms": "Si2–F1", "group": "F", "length_ang": 1.632, "bond_order": 0.6, "charge": -0.6, "hydrogen_bonds_accepted": 0, "angle_from_the_leaving_atom": 110}, {"atoms": "Si2–F3", "group": "F", "length_ang": 1.631, "bond_order": 0.61, "charge": -0.6, "hydrogen_bonds_accepted": 0, "angle_from_the_leaving_atom": 110}, {"atoms": "Si2–H9", "group": "H", "length_ang": 1.47, "bond_order": 0.88, "charge": -0.18, "angle_from_the_leaving_atom": 122}], "imaginary_modes_counted_as_real_per_cm": ["8i"]}, {"point": "saddle 1", "what": "Between the two ends of its descents, Si2–F5 forms, H13 moves from F5 to O8 and H18 moves from O8 to O6.", "unstable_mode_per_cm": "77i", "that_mode_mostly_changes": ["Si2–F5", "F5–H13", "O8–H13", "O6–H18"], "free_energy_at_25_C_kJ_per_mol": {"ωB97M-V": 27.5, "PBE0-D3(BJ)": 29.2, "r²SCAN-D4": 22.7, "LC-ωPBE-D3(BJ)": 28.9, "CCSD(T)": 36.0, "ωB97M-V in C-PCM": 34.9}, "energy_without_thermal_terms_by_ωB97M-V_kJ_per_mol": -22.0, "centre": "Si2", "centre's_charge": 1.33, "centre's_neighbours": [{"atoms": "Si2–Si4", "group": "SiH₃, which leaves", "length_ang": 2.343, "bond_order": 0.95, "charge": 0.35}, {"atoms": "Si2–F1", "group": "F", "length_ang": 1.641, "bond_order": 0.59, "charge": -0.61, "hydrogen_bonds_accepted": 0, "angle_from_the_leaving_atom": 106}, {"atoms": "Si2–F3", "group": "F", "length_ang": 1.625, "bond_order": 0.62, "charge": -0.59, "hydrogen_bonds_accepted": 0, "angle_from_the_leaving_atom": 113}, {"atoms": "Si2–F5", "group": "F", "length_ang": 2.497, "bond_order": 0.11, "charge": -0.58, "hydrogen_bonds_accepted": 2, "angle_from_the_leaving_atom": 76}, {"atoms": "Si2–H9", "group": "H", "length_ang": 1.471, "bond_order": 0.88, "charge": -0.18, "angle_from_the_leaving_atom": 122}], "other_changing_bonds": [{"atoms": "F5–H13", "length_ang": 1.165, "bond_order": 0.39}, {"atoms": "O6–H18", "length_ang": 1.588, "bond_order": 0.17}, {"atoms": "O8–H13", "length_ang": 1.185, "bond_order": 0.44}]}, {"point": "intermediate 1", "what": "an adduct", "molecules": "Si₂H₄F₃⁻ + H₃O⁺ + 2 H₂O", "free_energy_at_25_C_kJ_per_mol": {"ωB97M-V": 10.3, "PBE0-D3(BJ)": 13.4, "r²SCAN-D4": 8.8, "LC-ωPBE-D3(BJ)": 12.1, "CCSD(T)": 20.8, "ωB97M-V in C-PCM": 24.5}, "energy_without_thermal_terms_by_ωB97M-V_kJ_per_mol": -45.3, "centre": "Si2", "centre's_charge": 1.35, "centre's_neighbours": [{"atoms": "Si2–Si4", "group": "SiH₃, which leaves", "length_ang": 2.352, "bond_order": 0.92, "charge": 0.29}, {"atoms": "Si2–F1", "group": "F", "length_ang": 1.667, "bond_order": 0.56, "charge": -0.59, "hydrogen_bonds_accepted": 1, "angle_from_the_leaving_atom": 117}, {"atoms": "Si2–F3", "group": "F", "length_ang": 1.715, "bond_order": 0.49, "charge": -0.66, "hydrogen_bonds_accepted": 0, "angle_from_the_leaving_atom": 95}, {"atoms": "Si2–F5", "group": "F", "length_ang": 1.824, "bond_order": 0.39, "charge": -0.62, "hydrogen_bonds_accepted": 1, "angle_from_the_leaving_atom": 87}, {"atoms": "Si2–H9", "group": "H", "length_ang": 1.479, "bond_order": 0.87, "charge": -0.21, "angle_from_the_leaving_atom": 128}]}, {"point": "saddle 2", "what": "Between the two ends of its descents, Si2–Si4 breaks and H13 moves from O7 to Si4.", "unstable_mode_per_cm": "143i", "that_mode_mostly_changes": ["Si2–Si4"], "free_energy_at_25_C_kJ_per_mol": {"ωB97M-V": 76.3, "PBE0-D3(BJ)": 78.2, "r²SCAN-D4": 69.1, "LC-ωPBE-D3(BJ)": 94.0, "CCSD(T)": 86.0, "ωB97M-V in C-PCM": 88.5}, "energy_without_thermal_terms_by_ωB97M-V_kJ_per_mol": 34.3, "centre": "Si2", "centre's_charge": 1.75, "centre's_neighbours": [{"atoms": "Si2–Si4", "group": "SiH₃, which leaves", "length_ang": 3.064, "bond_order": 0.27, "charge": -0.17}, {"atoms": "Si2–F1", "group": "F", "length_ang": 1.605, "bond_order": 0.63, "charge": -0.57, "hydrogen_bonds_accepted": 0, "angle_from_the_leaving_atom": 88}, {"atoms": "Si2–F3", "group": "F", "length_ang": 1.606, "bond_order": 0.63, "charge": -0.57, "hydrogen_bonds_accepted": 0, "angle_from_the_leaving_atom": 88}, {"atoms": "Si2–F5", "group": "F", "length_ang": 1.623, "bond_order": 0.6, "charge": -0.6, "hydrogen_bonds_accepted": 0, "angle_from_the_leaving_atom": 167}, {"atoms": "Si2–H9", "group": "H", "length_ang": 1.458, "bond_order": 0.84, "charge": -0.17, "angle_from_the_leaving_atom": 65}], "other_changing_bonds": [{"atoms": "Si4–H13", "length_ang": 2.224, "bond_order": 0.19}, {"atoms": "O7–H13", "length_ang": 1.033, "bond_order": 0.66}], "other_imaginary_modes_counted_as_real_per_cm": ["5i"]}, {"point": "the products' complex", "molecules": "SiH₃OF₃ + SiH₄ + 2 H₂O", "free_energy_at_25_C_kJ_per_mol": {"ωB97M-V": -110.0, "PBE0-D3(BJ)": -85.2, "r²SCAN-D4": -102.2, "LC-ωPBE-D3(BJ)": -95.4, "CCSD(T)": -105.2, "ωB97M-V in C-PCM": -103.9}, "energy_without_thermal_terms_by_ωB97M-V_kJ_per_mol": -154.5, "centre": "Si2", "centre's_charge": 1.8, "centre's_neighbours": [{"atoms": "Si2–Si4", "group": "SiH₄, which leaves", "length_ang": 4.318, "bond_order": 0, "charge": 0.58}, {"atoms": "Si2–F1", "group": "F", "length_ang": 1.666, "bond_order": 0.55, "charge": -0.63, "hydrogen_bonds_accepted": 0}, {"atoms": "Si2–F3", "group": "F", "length_ang": 1.625, "bond_order": 0.61, "charge": -0.59, "hydrogen_bonds_accepted": 0}, {"atoms": "Si2–F5", "group": "F", "length_ang": 1.624, "bond_order": 0.61, "charge": -0.6, "hydrogen_bonds_accepted": 0}, {"atoms": "Si2–O6", "group": "OH₂", "length_ang": 1.927, "bond_order": 0.39, "charge": -0.71, "hydrogen_bonds_accepted": 0}, {"atoms": "Si2–H9", "group": "H", "length_ang": 1.464, "bond_order": 0.83, "charge": -0.23}], "imaginary_modes_counted_as_real_per_cm": ["88i", "12i"]}], "barrier": {"at_25_C_kJ_per_mol": {"ωB97M-V": 76.3, "PBE0-D3(BJ)": 78.2, "r²SCAN-D4": 69.1, "LC-ωPBE-D3(BJ)": 94.0, "CCSD(T)": 86.0, "ωB97M-V in C-PCM": 88.5}, "range_over_the_methods_kJ_per_mol": 24.9, "that_range_as_percent_of_ωB97M-V's_barrier": 33, "by_ωB97M-V_it_runs": "from the separate reactants to saddle 2", "its_parts_by_ωB97M-V_kJ_per_mol": {"energy_in_a_vacuum": 71.7, "the_continuum": -37.4, "zero_point_energy": -0.4, "thermal_enthalpy": 3.3, "minus_T_times_entropy": 39.1}, "the_same_rise_by_the_structures'_B3LYP-D4_kJ_per_mol": 100.0}, "rates": [{"celsius": 25, "barrier_by_ωB97M-V_kJ_per_mol": 76.3, "log10_of_the_rate_per_second_with_1_mol_per_L_of_etchant": {"ωB97M-V": -0.6, "PBE0-D3(BJ)": -0.9, "r²SCAN-D4": 0.7, "LC-ωPBE-D3(BJ)": -3.7, "CCSD(T)": -2.3, "ωB97M-V in C-PCM": -2.7}, "log10_of_the_dilute_rate_constant_from_the_separate_reactants_by_ωB97M-V_L_per_mol_s": -0.6}, {"celsius": 80, "barrier_by_ωB97M-V_kJ_per_mol": 84.4, "log10_of_the_rate_per_second_with_1_mol_per_L_of_etchant": {"ωB97M-V": 0.4, "PBE0-D3(BJ)": 0.1, "r²SCAN-D4": 1.5, "LC-ωPBE-D3(BJ)": -2.2, "CCSD(T)": -1.0, "ωB97M-V in C-PCM": -1.4}}], "net_reaction": {"about": "That bond's reaction with the neutral reagent, between separate molecules in the continuum with no explicit water, each at 1 mol/L but for water, which is pure. Against eight measured equilibria, ωB97M-V's net reactions are 28 kJ/mol (109%) too favourable for the four in which HF replaces a borate's OH, and 6 (47%) off on average for the rest. Against the NBS tables (Wagman et al., J. Phys. Chem. Ref. Data 11, Suppl. 2, 1982), ωB97M-V in SMD hydrates a lone HF 14 kJ/mol (43%) too weakly, and a water 4 kJ/mol (16%) too strongly, which by itself makes the side with HF too high.", "smiles": "F + F[SiH](F)[SiH3] >> F[SiH](F)F + [SiH4]", "free_energy_at_25_C_kJ_per_mol": {"ωB97M-V": -156.7, "PBE0-D3(BJ)": -136.1, "r²SCAN-D4": -154.7, "LC-ωPBE-D3(BJ)": -141.0, "CCSD(T)": -155.5, "ωB97M-V in C-PCM": -158.4}, "energy_without_thermal_terms_by_ωB97M-V_kJ_per_mol": -151.4}, "other_saddles_or_held_points": {"about": "These are the structures' own B3LYP-D4 energies, with no thermal terms, above the reactants' complex. None is on the paths above.", "list": [{"between": ["the reactants' complex", "an adduct"], "is_a_saddle": true, "energy_kJ_per_mol": 49.7, "changing_bonds_ang": ["Si–F 2.11", "Si–O 2.02", "F–H 1.16", "O–H 1.19"]}, {"between": ["the products' complex", "an intermediate with the bond broken and a new group on the centre"], "is_a_saddle": true, "energy_kJ_per_mol": 86.1, "changing_bonds_ang": ["Si–H 2.23", "O–H 1.03", "O–H 1.31", "O–H 1.13"]}, {"between": ["the products' complex", "an adduct"], "is_a_saddle": true, "energy_kJ_per_mol": 101.1, "changing_bonds_ang": ["Si–Si 2.96", "Si–H 2.21", "O–H 1.41", "O–H 1.07", "O–H 1.04"]}]}, "starts_in_the_search": 8129, "series": ["Si–SiH₃, with H or F on the centre, in which what changes is the number of F groups on the centre", "SiHF₂–SiH₃ with each etchant"], "structures_ang": {"the separate cluster": ["F 0.744 1.172 1.769", "Si -0.167 1.025 0.436", "F 0.447 2.118 -0.592", "Si 0.087 -1.126 -0.465", "H -1.520 1.492 0.795", "H -0.664 -1.192 -1.743", "H 1.530 -1.375 -0.700", "H -0.457 -2.113 0.500"], "the reactants' complex": ["F -2.935 -0.985 -0.625", "Si -1.870 -0.327 0.422", "F -2.840 -0.084 1.711", "Si -1.124 1.730 -0.404", "F -0.124 0.788 2.297", "O -0.206 -0.972 -1.845", "O 2.067 -0.125 1.850", "O 2.295 -0.807 -0.712", "H -0.945 -1.405 0.799", "H -1.685 1.941 -1.765", "H 0.354 1.755 -0.487", "H -1.595 2.833 0.473", "H 1.415 -0.845 -1.159", "H -0.452 -1.896 -2.014", "H 2.801 -0.141 -1.203", "H 0.798 0.393 2.115", "H 2.217 -0.936 2.361", "H -0.319 -0.530 -2.701", "H 2.150 -0.389 0.886"], "saddle 1": ["F -0.968 1.779 -3.800", "Si -0.782 0.774 -2.516", "F 0.471 -0.125 -3.028", "Si -0.240 2.145 -0.695", "F -0.556 -0.803 -0.592", "O 1.298 -1.100 2.592", "O -1.339 -0.646 2.025", "O 1.637 -1.364 0.035", "H -2.015 -0.027 -2.549", "H 1.039 1.702 -0.090", "H -1.326 2.066 0.313", "H -0.101 3.557 -1.138", "H 0.536 -1.105 -0.321", "H 0.322 -0.933 2.533", "H 1.393 -1.908 3.120", "H -1.193 -0.658 1.054", "H -1.640 0.255 2.221", "H 1.608 -1.330 1.052", "H 1.855 -2.277 -0.217"], "intermediate 1": ["F -1.442 0.100 1.894", "Si -0.581 1.500 1.621", "F -1.998 2.442 1.842", "Si -0.279 2.138 -0.623", "F 0.904 0.460 1.426", "O 1.600 -1.238 -2.369", "O 1.026 -1.702 0.090", "O -1.465 -2.212 0.319", "H 0.063 2.073 2.823", "H -1.277 3.128 -1.111", "H 1.076 2.724 -0.822", "H -0.366 0.939 -1.505", "H 1.054 -0.835 0.606", "H 2.551 -1.107 -2.516", "H 1.184 -0.407 -2.655", "H 0.041 -1.999 0.134", "H 1.266 -1.502 -0.888", "H -1.679 -3.025 0.804", "H -1.677 -1.478 0.930"], "saddle 2": ["F 1.751 0.517 -0.749", "Si 1.086 1.791 -0.033", "F 0.314 1.392 1.317", "Si -1.498 1.178 -1.561", "F 2.422 2.449 0.615", "O 1.571 -2.404 -0.696", "O -0.724 -1.522 0.048", "O -0.622 -1.090 2.577", "H 0.568 2.880 -0.852", "H -0.928 1.699 -2.862", "H -2.708 0.423 -2.077", "H -2.165 2.431 -1.037", "H -0.825 -0.597 -0.401", "H 2.006 -2.969 -0.037", "H 2.122 -1.605 -0.750", "H 0.191 -1.900 -0.229", "H -0.710 -1.366 1.063", "H -0.368 -0.153 2.645", "H -1.483 -1.153 3.021"], "the products' complex": ["F 3.014 -1.667 0.921", "Si 1.802 -1.341 -0.175", "F 1.020 -0.329 0.828", "Si 0.633 2.808 0.076", "F 1.219 -2.857 -0.123", "O 0.411 -1.045 -1.476", "O -2.006 -1.468 -0.758", "O -2.188 -0.259 1.671", "H 2.710 -0.830 -1.204", "H 0.449 4.245 -0.252", "H -0.496 2.358 0.926", "H 1.914 2.635 0.803", "H -2.166 -2.416 -0.627", "H 0.659 2.024 -1.183", "H -2.118 -1.053 0.137", "H -1.643 0.545 1.651", "H -3.077 0.053 1.903", "H 0.431 -0.180 -1.919", "H -0.567 -1.222 -1.198"]}, "run_times": ["search by a learned potential (OrbMol-v2) plus a model of solvation, 3 runs (11 to 19 atoms): 125 to 1,089 s each on 16 vCPUs (AMD EPYC).", "convergence of saddles, with the descents to their ends, by B3LYP-D4 in C-PCM water, in PySCF, 6 runs (19 atoms): 326 to 728 s each on 8 vCPUs (AMD EPYC).", "relaxation of the lowest candidates by B3LYP-D4 in C-PCM water, in PySCF, 5 runs (19 atoms): 191 to 313 s each on 8 vCPUs (AMD EPYC, Intel Xeon).", "vibrations by B3LYP-D4 in C-PCM water, in PySCF, 6 runs (19 atoms): 196 to 272 s each on 16 vCPUs (AMD EPYC).", "def2-TZVPD single points in PySCF, in four functionals in SMD water, and in ωB97M-V also in C-PCM and a vacuum, 15 runs (2 to 19 atoms): 11 to 478 s each on 4 vCPUs (AMD EPYC, Intel Xeon).", "search by a learned potential (OrbMol-v2) plus a model of solvation, 4 runs (2 to 8 atoms): 11 to 21 s each on 4 vCPUs (AMD EPYC).", "relaxation of the lowest candidates by B3LYP-D4 in C-PCM water, in PySCF, 9 runs (2 to 11 atoms): 12 to 117 s each on 4 vCPUs (AMD EPYC, Intel Xeon).", "vibrations by B3LYP-D4 in C-PCM water, in PySCF, 6 runs (2 to 11 atoms): 7 to 113 s each on 4 vCPUs (AMD EPYC, Intel Xeon)."]}